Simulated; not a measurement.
{"formula": "TaSe2", "space_group": "P6_3mc", "property": "a calculation that gave no result", "of": {"calculation": "the phonons' Boltzmann equation", "settings": {"functional": "r2SCAN", "temperature": 300, "grain": 100}}, "method": {"name": "the phonons' Boltzmann equation, for the crystal as relaxed in r²SCAN+rVV10", "program": "dft"}, "notes": ["The remaining notes are on the crystal's structure and ground state.", "The magnetic orders were compared without spin–orbit coupling, which is strong on Ta, and can change which is lowest."], "caution": "The crystal's structure or ground state is in some doubt; see the notes after the results.", "structure": {"cell": {"a": 3.455, "c": 25.884}, "sites": [["Ta", "2b", "1/3", "2/3", 0], ["Ta", "2b", "1/3", "2/3", 0.2492], ["Se", "2a", 0, 0, 0.0642], ["Se", "2a", 0, 0, 0.4356], ["Se", "2b", "1/3", "2/3", 0.685], ["Se", "2b", "1/3", "2/3", 0.8136]], "relaxed_in": "r²SCAN+rVV10", "starting_structure": "a calculated one from the Materials Project"}, "ground_state": {"method": "r²SCAN+rVV10", "program": "dft", "energy_above_hull_meV_per_atom": 0, "magnetic_order": "ferromagnetic", "kind_of_order_is_decided_in_this_method": false}, "notes_on_the_results": {"notes": ["The conductivity isn't settled, since in 2 of the first 2 pairs of displaced supercells the electrons settled with other magnetic moments than the crystal's at rest. The supercells have other k-points and another smearing than the ground state, which can change a metal's moments too.", "The remaining notes are on the crystal's structure and ground state.", "The magnetic order is undecided, since the lowest states are too close to rank with confidence. DFT often gives a metal weak moments that the real one lacks, so this one's may not be real.", "Spin–orbit coupling takes the ground state's density of states at the Fermi level from 0.45 to 0.61 per eV per atom. So large a change may come from a sharp peak, and is then unreliable.", "Spin–orbit coupling takes the ground state's largest spin moment from 0.41 to 0.27 μB."]}, "run_times": {"this_calculation": ["Drawing of randomly displaced supercells: 1 s on 4 vCPUs (AMD EPYC).", "r²SCAN+rVV10 single point, 4 runs (spin-polarised): from 37 s (36 atoms, 16 k-points) to 2.6 min (60 atoms, 12 k-points) on 16 vCPUs (AMD EPYC), summing to 6.2 min.", "Together these used 1.7 vCPU-hours."]}}